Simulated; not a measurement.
{"material": "a (001) superlattice of perovskite SrTiO₃ and SrHfO₃, with 1 and 3 planes of cations in turn, stress-free", "wanted": "its permittivity, soft modes and gap, as a capacitor's dielectric", "series": ["a (001) superlattice of perovskite SrTiO₃ and another oxide, with 1 and 3 planes of cations in turn, stress-free: that oxide changes", "a (001) superlattice of perovskite SrTiO₃ and SrHfO₃, stress-free: the number of planes of each changes", "a (hkl) superlattice of perovskite SrTiO₃ and SrHfO₃, with 1 and 3 planes of cations in turn, stress-free: the layers' plane changes"], "method": "Plane-wave PAW DFT in VASP 6.6.1 (a patched build, r10), at 0 K and without spin, in a neutral periodic cell, Sr₁₆Ti₄Hf₁₂O₄₈. It has a cutoff of 600 eV, mostly the GW potentials, a correction for Pulay stress, and 4 k-points, moved a quarter of a step off Γ. The learned potential PET-MAD searched for distortions from 34 shaken starts, and PBEsol relaxed its lowest 3 minima and went on from the lowest. Each functional relaxed the atoms and the lattice itself, and went on downhill wherever a vibration at Γ was unstable, alone or with a strain, whose stiffness was taken from the learned potential. So only distortions with this cell's period were tried. Force constants are by central differences: along all 237 directions in PBEsol, and along the soft and polar ones (35 in r²SCAN+rVV10 and 32 in the LDA) in the others, with PBEsol's between the rest. Optical permittivities and Born charges are by perturbation theory, which VASP doesn't have for meta-GGAs. So each permittivity that is labelled r²SCAN+rVV10 has that functional's structure and forces, but PBEsol's optical part and Born charges on that structure. For fields of 1 MV/cm, the atoms are relaxed at fixed strain under the field's forces on their zero-field Born charges, with the symmetry that the field leaves. Gaps are on a finer mesh through Γ. A hybrid's is for the r²SCAN+rVV10 structure, as PBEsol's gap there plus the hybrid's change from it on a coarse mesh. The dielectric-dependent hybrid is PBE0 with its share of exact exchange set to 1 over PBEsol's mean optical permittivity there.", "definitions": "Permittivities are relative and at fixed strain, for one domain with classical ions at 0 K, and have no part from moving walls, hopping defects or carriers. a, b and c are the conventional axes of the ideal perovskite structure, as this cell deforms them. Where it shears them, values along a, b and c are along the three perpendicular directions that lie nearest to them. A mean is a third of the trace. A numerical range is for every force constant being 0.1 eV/Å² stiffer or softer, and a permittivity is given as over a value where a direction that carries a dipole is too flat to resolve. The permittivity between two fields is the change in electric displacement over the change in field, each applied to the relaxed cell. An axis's soft mode is the lowest transverse vibration that gives at least a tenth of the ions' permittivity along it, or else the one that gives most. Where several give about a tenth, a slight change in the forces can change which that is. A negative frequency is an imaginary one. A polar distortion is one that allows a polarisation which the ions on their ideal sites wouldn't, and may be only a dopant's off-centring. Shifts are from the nearest ideal sites, less the anions' mean shift. Their polarisation has no part from the electrons, and includes that of the atoms that move around a dopant or vacancy, which isn't ferroelectricity. Space groups hold within 0.012 Å, and coordinations are Hoppe's effective ones. A cell's framework is the bonds of the cations on Ti's sites, up to 1.3 times each one's mean length. The cell counts as its phase while it keeps most of the ideal framework's bonds, gains few others, and keeps roughly its shape, so it may be tilted, distorted, or rebuilt around a dopant.", "known_errors": ["Against measurements, where the first method is judged by marks that were set beforehand. In these checks alone, a cell with any polar distortion counts as having a 1/ε of 0, since none of the measured crystals is ferroelectric.", "1/ε of zirconates, hafnates, scandates and like perovskites at room temperature, in r²SCAN+rVV10, PBEsol and the LDA: 22 values are off by a mean 10%, 13% and 11%, or with signs −2.5%, −8% and −2.3% (mark 20%). That passes.", "1/ε between undoped oxides or their axes, in r²SCAN+rVV10, PBEsol and the LDA: 20 changes are off by 23%, 24% and 26% of their mean size (mark 50%); the sign is right in 20, 20 and 20 of 20 (mark 80%). That passes. Scored again afterwards, with each polar cell's own permittivity: 20 changes are off by 24%, 26% and 26% of their mean size; the sign is right in 20, 19 and 20 of 20.", "The permittivity in a field has no check against measurements for such oxides.", "Undoped oxides' soft modes at room temperature, in r²SCAN+rVV10, PBEsol and the LDA: 11 values are off by a mean 17%, 27% and 15%, or with signs −14%, −27% and −9% (mark 15%). That misses.", "Undoped oxides' lattice constants at room temperature, in r²SCAN+rVV10, PBEsol and the LDA: 12 values are off by a mean 0.2%, 0.3% and 1.2%, or with signs −0.2%, −0.3% and −1.2% (mark 0.5%). That passes.", "Undoped oxides' optical permittivity, which for the first method is PBEsol's on its structure, in r²SCAN+rVV10, PBEsol and the LDA: 7 values are off by a mean 15%, 16% and 15%, or with signs 15%, 16% and 15% (mark 10%). That misses.", "Undoped oxides' gaps, mostly optical ones, in HSE06, the dielectric-dependent hybrid, r²SCAN+rVV10, PBEsol and the LDA: 18 values are off by a mean 8%, 6%, 29%, 42% and 40%, or with signs −2.6%, 3.0%, −29%, −42% and −40% (mark 10%); 11 changes are off by 38%, 20%, 38%, 48% and 43% of their mean size (mark 50%); the sign is right in 10, 11, 10, 9 and 10 of 11 (mark 80%). That passes.", "No superlattice has a check against measurements.", "Undoped SrTiO₃ is slightly ferroelectric here in r²SCAN+rVV10 and PBEsol, but not in the LDA, so a change that undoes this can raise its permittivity. The real crystal isn't polar even when cold, because of its ions' quantum motion, which is left out here.", "A ferroelectric cell's permittivity is that of one frozen domain. So a dopant or strain that makes it more polar can lower it here, and yet raise it at room temperature, by bringing the Curie point nearer. No such permittivity has a check against measurements.", "A finer k-mesh moved a soft mode's force constant by up to 0.1 eV/Å² in rutile, anatase and SrTiO₃, which is about 3% of a permittivity of 100, and 30% of one of 1,000. Equivalent axes can differ by as much. Four cases were repeated whole on finer meshes, which moved their gaps by under 1%.", "In the first 63 repeats in Quantum ESPRESSO, with other potentials, PBEsol's 1/ε differed by a median 3%. Soft crystals differed more: KTaO₃'s permittivity was about 330 here and 2,500 there, and BaO's 109 and 75.", "The learned potential slightly favours polar forms. Of the first 135 cells that were searched again from another seed, two ended lower, by 1 and 4 meV per formula unit. "], "doubts": ["Some of these results are doubtful; see the notes after them."], "static_permittivity_normal_to_the_layers": {"r²SCAN+rVV10": 34.0, "PBEsol": 39.8, "LDA": 37.8}, "static_permittivity_along_a_b_c": {"r²SCAN+rVV10": [29.6, 29.6, 34.0], "PBEsol": [32.5, 32.5, 39.8], "LDA": [31.7, 31.7, 37.8]}, "mean_static_permittivity": {"r²SCAN+rVV10": 31.0, "PBEsol": 34.9, "LDA": 33.7}, "principal_static_permittivities": {"r²SCAN+rVV10": [28.3, 29.1, 35.7], "PBEsol": [30.7, 30.9, 43.1], "LDA": [29.7, 30.5, 40.9]}, "optical_permittivity_along_a_b_c": {"PBEsol on the r²SCAN+rVV10 structure": [4.64, 4.64, 4.73], "PBEsol": [4.64, 4.64, 4.71], "LDA": [4.68, 4.68, 4.76]}, "normal to the layers": {"static_permittivity's_numerical_range": {"r²SCAN+rVV10": [33.0, 35.0], "PBEsol": [38.2, 41.6], "LDA": [36.4, 39.5]}, "permittivity_between_fields_of_±1_MV_per_cm": {"r²SCAN+rVV10": 33.9, "PBEsol": 39.7, "LDA": 37.7}, "polarisation_gained_in_each_field_uC_per_cm2": {"r²SCAN+rVV10": [2.91, 2.92], "PBEsol": [3.42, 3.44], "LDA": [3.24, 3.26]}, "energy_stored_in_each_field_J_per_cm3": {"r²SCAN+rVV10": [1.45, 1.46], "PBEsol": [1.71, 1.71], "LDA": [1.61, 1.63]}}, "soft_mode_along_a_b_c_per_cm": {"r²SCAN+rVV10": [270, 270, 98], "PBEsol": [166, 166, 83], "LDA": [152, 152, 195]}, "its_share_of_the_ions'_permittivity": {"r²SCAN+rVV10": [0.09, 0.09, 0.11], "PBEsol": [0.07, 0.07, 0.11], "LDA": [0.07, 0.07, 0.38]}, "the_cell's_lowest_and_highest_optical_vibration_per_cm": {"PBEsol": [56, 822]}, "gap_eV": {"r²SCAN+rVV10": 3.29, "PBEsol": 2.95, "LDA": 2.83, "HSE06": 4.46, "dielectric-dependent hybrid": 4.87}, "dielectric-dependent_hybrid's_share_of_exact_exchange": 0.214, "space_group": {"r²SCAN+rVV10": "Pc, with a polar distortion", "PBEsol": "Pc, with a polar distortion", "LDA": "Pc, with a polar distortion"}, "a_b_c_A": {"r²SCAN+rVV10": [4.046, 4.046, 4.027], "PBEsol": [4.045, 4.045, 4.017], "LDA": [4.005, 4.005, 3.987]}, "angles_deg": {"r²SCAN+rVV10": [90.1, 89.9, 90.1], "PBEsol": [90.1, 89.9, 90.1], "LDA": [90.1, 89.9, 90.1]}, "volume_per_formula_unit_A3": {"r²SCAN+rVV10": 65.9, "PBEsol": 65.72, "LDA": 63.94}, "mean_polar_shift_of_Ti_along_a_b_c_A": {"r²SCAN+rVV10": [0.143, -0.143, 0.002], "PBEsol": [0.149, -0.149, 0.003], "LDA": [0.141, -0.141, 0.004]}, "polarisation_of_the_ions'_shifts_by_formal_charges_uC_per_cm2": {"r²SCAN+rVV10": 7.1, "PBEsol": 7.5, "LDA": 6.8}, "mean_angle_at_the_anions_that_join_octahedra_deg": {"r²SCAN+rVV10": 159.9, "PBEsol": 158.8, "LDA": 158.3}, "what_explains_them_in_r²SCAN+rVV10": {"by_element": {"Sr": {"mean_bond_A": 2.706, "shortest_bond_A": 2.5, "coordination": 8.9, "largest_shift_A": 0.21, "mean_PBEsol_born_charge_along_a_b_c_e": [2.52, 2.52, 2.54]}, "Ti": {"mean_bond_A": 1.926, "shortest_bond_A": 1.855, "coordination": 4.9, "largest_shift_A": 0.2, "mean_PBEsol_born_charge_along_a_b_c_e": [5.54, 5.54, 5.47]}, "Hf": {"mean_bond_A": 2.07, "shortest_bond_A": 2.051, "coordination": 6.0, "largest_shift_A": 0.09, "mean_PBEsol_born_charge_along_a_b_c_e": [5.74, 5.74, 6.03]}, "O": {"largest_shift_A": 0.5, "mean_PBEsol_born_charge_along_a_b_c_e": [-2.74, -2.74, -2.81]}}, "framework's_bonds": {"ideal": 96, "lost": 0, "new": 0}, "valence_edge": {"over_the_mean_potential_at_the_oxygen_cores_eV": 121.71, "elements'_shares": {"O": 0.96}}, "conduction_edge": {"over_the_mean_potential_at_the_oxygen_cores_eV": 125.0, "elements'_shares": {"Ti": 0.85, "O": 0.12}}}, "changes": {"from": "perovskite SrTiO₃, stress-free", "1000 over the mean static permittivity": {"r²SCAN+rVV10": 30.7, "PBEsol": 25.5, "LDA": 28.2, "methods_agree_on_the_sign": "yes"}, "the gap, in eV": {"r²SCAN+rVV10": 0.91, "PBEsol": 0.83, "LDA": 0.85, "HSE06": 0.97, "dielectric-dependent hybrid": 1.45, "methods_agree_on_the_sign": "yes"}}, "r²SCAN+rVV10_structure": {"cell_A": [[8.091, -0.005, 0.006], [-0.005, 8.091, -0.006], [0.012, -0.012, 16.106]], "fractional_positions": {"Sr": "0.0131 0.9895 0.0086; 0.0105 0.9883 0.2414; 0.9835 0.0134 0.4974; 0.9978 0.9995 0.7528; 0.0105 0.4869 0.0086; 0.0117 0.4895 0.2414; 0.9866 0.5165 0.4974; 0.0005 0.5022 0.7528; 0.5105 0.9869 0.0086; 0.5117 0.9895 0.2414; 0.4866 0.0165 0.4974; 0.5005 0.0022 0.7528; 0.5131 0.4895 0.0086; 0.5105 0.4883 0.2414; 0.4835 0.5134 0.4974; 0.4978 0.4995 0.7528", "Ti": "0.2665 0.2344 0.1251; 0.2656 0.7335 0.1251; 0.7656 0.2335 0.1251; 0.7665 0.7344 0.1251", "Hf": "0.2475 0.2507 0.3703; 0.2456 0.2530 0.6248; 0.2520 0.2489 0.8798; 0.2493 0.7525 0.3703; 0.2470 0.7544 0.6248; 0.2511 0.7480 0.8798; 0.7493 0.2525 0.3703; 0.7470 0.2544 0.6248; 0.7511 0.2480 0.8798; 0.7475 0.7507 0.3703; 0.7456 0.7530 0.6248; 0.7520 0.7489 0.8798", "O": "0.2189 0.2339 0.0075; 0.9937 0.2473 0.1363; 0.2527 0.0063 0.1363; 0.2671 0.2835 0.2426; 0.9986 0.2051 0.3555; 0.2949 0.0014 0.3555; 0.2257 0.2154 0.4974; 0.9975 0.2096 0.6392; 0.2904 0.0025 0.6392; 0.2752 0.2781 0.7524; 0.0005 0.2948 0.8678; 0.2052 0.9995 0.8678; 0.2661 0.7811 0.0075; 0.9942 0.7480 0.1138; 0.2520 0.5058 0.1138; 0.2165 0.7329 0.2426; 0.9986 0.7950 0.3846; 0.2050 0.5014 0.3846; 0.2846 0.7743 0.4974; 0.9975 0.7949 0.6102; 0.2051 0.5025 0.6102; 0.2219 0.7248 0.7524; 0.0004 0.7009 0.8925; 0.2991 0.4996 0.8925; 0.7661 0.2811 0.0075; 0.4942 0.2480 0.1138; 0.7520 0.0058 0.1138; 0.7165 0.2329 0.2426; 0.4986 0.2950 0.3846; 0.7050 0.0014 0.3846; 0.7846 0.2743 0.4974; 0.4975 0.2949 0.6102; 0.7051 0.0025 0.6102; 0.7219 0.2248 0.7524; 0.5004 0.2009 0.8925; 0.7991 0.9996 0.8925; 0.7189 0.7339 0.0075; 0.4937 0.7473 0.1363; 0.7527 0.5063 0.1363; 0.7671 0.7835 0.2426; 0.4986 0.7051 0.3555; 0.7949 0.5014 0.3555; 0.7257 0.7154 0.4974; 0.4975 0.7096 0.6392; 0.7904 0.5025 0.6392; 0.7752 0.7781 0.7524; 0.5005 0.7948 0.8678; 0.7052 0.4995 0.8678"}}, "notes_on_the_results": {"doubts": ["In r²SCAN+rVV10, PBEsol and the LDA the cell is polar, so its permittivity may be a frozen ferroelectric's, and far from that at room temperature."]}, "run_times": ["a search with the learned potential PET-MAD, 3 runs (20 to 80 atoms): 61 to 642 s each on 16 vCPUs (AMD EPYC).", "PBEsol relaxation in VASP, 4 runs (80 atoms): 868 to 1,858 s each on 32 vCPUs (AMD EPYC, Intel Xeon).", "PBEsol forces on displaced atoms in VASP, 16 runs (80 atoms): 1,784 to 5,897 s each on 32 vCPUs (AMD EPYC, Intel Xeon).", "r²SCAN+rVV10 relaxation in VASP (80 atoms): 5,928 s on 32 vCPUs (AMD EPYC).", "perturbation theory in VASP, with no result as it ran out of memory: 1,791 s on 32 vCPUs (Intel Xeon).", "PBEsol permittivity and Born charges by perturbation theory in VASP, 2 runs (80 atoms): 8,636 to 17,855 s each on 32 vCPUs (AMD EPYC).", "r²SCAN+rVV10 forces on displaced atoms in VASP, 17 runs (80 atoms): 1,270 to 2,389 s each on 32 vCPUs (AMD EPYC, Intel Xeon).", "r²SCAN+rVV10 relaxation under constant forces in VASP, 2 runs (80 atoms): 2,752 to 5,397 s each on 32 vCPUs (AMD EPYC, Intel Xeon).", "r²SCAN+rVV10 levels on a fine mesh in VASP (80 atoms): 3,149 s on 32 vCPUs (AMD EPYC).", "PBEsol relaxation under constant forces in VASP, 2 runs (80 atoms): 1,098 to 1,388 s each on 32 vCPUs (AMD EPYC).", "PBEsol levels on a fine mesh in VASP, 2 runs (80 atoms): 2,532 to 5,229 s each on 32 vCPUs (AMD EPYC, Intel Xeon).", "LDA relaxation in VASP, 2 runs (80 atoms): 892 to 1,938 s each on 32 vCPUs (AMD EPYC).", "LDA forces on displaced atoms in VASP, 5 runs (80 atoms): 922 to 2,292 s each on 32 vCPUs (AMD EPYC, Intel Xeon).", "LDA permittivity and Born charges by perturbation theory in VASP (80 atoms): 7,261 s on 32 vCPUs (AMD EPYC).", "LDA relaxation under constant forces in VASP, 2 runs (80 atoms): 1,194 to 1,603 s each on 32 vCPUs (AMD EPYC).", "LDA levels on a fine mesh in VASP (80 atoms): 2,848 s on 32 vCPUs (AMD EPYC).", "HSE06 single point in VASP, 3 runs (20 to 80 atoms): 371 to 7,602 s each on 32 vCPUs (AMD EPYC).", "dielectric-dependent hybrid single point in VASP (80 atoms): 6,934 s on 32 vCPUs (AMD EPYC).", "PBEsol relaxation in VASP, 4 runs (20 atoms): 121 to 316 s each on 16 vCPUs (AMD EPYC, Intel Xeon).", "PBEsol forces on displaced atoms in VASP, 4 runs (20 atoms): 451 to 1,289 s each on 16 vCPUs (AMD EPYC, Intel Xeon).", "r²SCAN+rVV10 relaxation in VASP, 3 runs (20 atoms): 293 to 1,237 s each on 16 vCPUs (AMD EPYC).", "PBEsol permittivity and Born charges by perturbation theory in VASP, 2 runs (20 atoms): 544 to 1,308 s each on 16 vCPUs (AMD EPYC).", "r²SCAN+rVV10 forces on displaced atoms in VASP, 5 runs (20 atoms): 593 to 840 s each on 16 vCPUs (AMD EPYC).", "LDA relaxation in VASP, 2 runs (20 atoms): 301 to 856 s each on 16 vCPUs (AMD EPYC).", "LDA forces on displaced atoms in VASP, 5 runs (20 atoms): 120 to 584 s each on 16 vCPUs (AMD EPYC).", "PBEsol levels on a fine mesh in VASP, 2 runs (20 atoms): 176 to 229 s each on 16 vCPUs (AMD EPYC)."]}